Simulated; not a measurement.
{"material": "amorphous Si₃₆Zn₃₄B₃₀ oxide", "family": "silicate glasses and oxynitrides", "design": {"base": "Zn", "second": "B", "second_percent": 30, "third": "Si", "third_percent": 36, "fourth": null, "fourth_percent": 0, "nitrogen": 0}, "nominal_atomic_percent": {"B": 11.95, "O": 60.16, "Si": 14.34, "Zn": 13.55}, "method": "One cell of this glass, which learned potentials quenched from the melt and DFT then relaxed. One cell's values scatter about the glass's. Springs kept the hot anions from pairing. So fast a quench leaves more disorder than a real glass has, and the composition may really crystallise or unmix. VASP then calculated the cells in r²SCAN+rVV10 at one k-point, without spin. A cell counts as relaxed if no force is over 0.15 eV/Å. A learned potential proposes how the ions follow a strain or a field, and directions in which it slides are pinned. That can leave one cell's modulus a fifth too high. The moduli are Voigt's averages, an upper bound. Neighbours are counted within 1.32 times the cation's usual distance to its three nearest anions, and their means are over the cations. The mean bond length averages each kind of bond's median. The formation energy is from the elements' crystals and molecules, whose runs had their own cutoff and k-meshes, with no correction. The electrons' responses are plain r²SCAN's. The spectrum is of independent electrons on a finer mesh, with the empty bands raised by HSE06's shift. Tauc's line is fitted where α is 30,000 to 200,000 per cm, and no gap is given where it ends well below the cells' lowest transitions. The index is at 633 nm, from ε∞ in a finite field, with that spectrum's dispersion.", "check_against_measurements": {"summary": "Against measurements on dense films and bulk glasses of oxides and oxynitrides, this method's mean error, and its root-mean-square error in a change, were: density 1% low and 5% (45 cases); Young's modulus 18% low and 21% (29 cases); index 1% high and 3% (34 cases); dielectric constant κ 3% low and 37% (76 cases); Tauc gap 13% low and 23% (31 cases, and 1 with no value). Over amorphous materials of all sorts, they were 1% high and 2% for 50 bond lengths, and 1% high and 13% for 53 coordination numbers. No formation energy or thermal conductivity was compared.", "properties": {"density": {"bar": "met", "least_change_taken_as_resolved": "12%"}, "Young's modulus": {"bar": "missed, with an error in a change of 21% (23% among films), against a bar of 11% and 64% for predicting no change", "least_change_taken_as_resolved": "26%"}, "refractive index": {"bar": "missed, with an error in a change of 4.1% among films, against a bar of 3.5% and 19% for predicting no change", "least_change_taken_as_resolved": "7%"}, "dielectric constant κ": {"bar": "missed, with an error in a change of 37% (45% among films), against a bar of 15% and 90% for predicting no change", "least_change_taken_as_resolved": "57%"}, "Tauc gap": {"bar": "missed, with an error in a change of 23%, against a bar of 9% and 39% for predicting no change", "least_change_taken_as_resolved": "26%"}, "mean bond length": {"bar": "missed, with an error in a change of 2.7% among films, against a bar of 2% and 22% for predicting no change", "least_change_taken_as_resolved": "4%"}, "mean coordination number": {"bar": "missed, with an error in a change of 13% (15% among films), against a bar of 10% and 69% for predicting no change", "least_change_taken_as_resolved": "17%"}}}, "atoms_in_the_cell": {"B": 12, "O": 59, "Si": 14, "Zn": 13}, "density_g_per_cm3": 3.141, "youngs_modulus_gpa": 62.727, "mean_coordination": 3.846, "mean_bond_length_angstrom": 1.699, "formation_energy_ev_per_atom": -2.453, "static_dielectric_constant": 6.479, "refractive_index": 1.607, "tauc_gap_ev": 5.075, "bulk_modulus_gpa": 50.241, "shear_modulus_gpa": 24.277, "electronic_dielectric_constant": 2.544, "hse06_gap_between_levels_at_gamma_ev": 5.163, "failures": [], "structure_from_the_learned_potential": {"cubic_cell_side_angstrom": 10.765, "positions_angstrom": {"B": [[7.557, 3.963, 9.076], [3.319, 10.598, 8.196], [8.241, 3.647, 6.694], [5.286, 2.924, 8.918], [3.345, 4.101, 7.99], [2.653, 9.021, 4.945], [3.902, 6.557, 1.298], [8.747, 4.095, 2.722], [3.816, 6.681, 8.028], [7.509, 5.965, 6.043], [4.337, 8.886, 1.252], [6.182, 7.525, 7.436]], "O": [[2.575, 0.171, 7.079], [4.664, 10.308, 8.118], [4.812, 3.228, 2.69], [0.561, 8.847, 8.123], [2.92, 10.313, 4.589], [2.186, 3.968, 7.328], [6.503, 8.089, 10.562], [0.447, 3.138, 10.142], [8.622, 3.884, 8.001], [9.998, 0.286, 9.243], [3.879, 5.352, 8.295], [3.72, 7.785, 0.691], [7.188, 9.549, 1.961], [5.035, 7.382, 8.31], [10.684, 6.049, 3.915], [2.313, 5.691, 4.832], [2.896, 2.38, 0.343], [8.256, 7.12, 1.611], [7.521, 4.694, 2.652], [9.164, 3.208, 3.673], [9.55, 0.577, 1.078], [7.991, 6.831, 5.152], [1.555, 8.746, 5.71], [6.696, 2.472, 4.109], [0.783, 2.058, 1.857], [4.973, 5.809, 4.673], [8.025, 2.881, 9.996], [7.736, 4.613, 5.867], [2.747, 7.395, 7.65], [5.347, 0.523, 2.871], [0.378, 4.079, 5.605], [6.345, 9.559, 4.589], [7.455, 0.351, 10.227], [2.157, 2.077, 5.392], [5.491, 2.056, 9.979], [9.102, 8.862, 3.831], [0.17, 10.718, 3.314], [0.445, 6.579, 6.554], [8.557, 0.693, 4.053], [2.638, 10.507, 9.348], [6.287, 3.677, 8.43], [6.657, 8.732, 7.095], [6.872, 2.066, 1.469], [4.84, 8.755, 2.509], [8.93, 9.06, 10.739], [1.255, 10.418, 0.845], [4.679, 1.121, 5.75], [3.427, 6.287, 2.553], [4.018, 2.997, 8.416], [8.418, 2.407, 6.129], [0.299, 1.99, 7.288], [7.448, 5.208, 9.819], [6.746, 6.329, 7.129], [4.519, 10.017, 0.515], [1.843, 4.401, 1.312], [9.631, 4.485, 1.741], [4.563, 5.597, 0.574], [3.509, 8.015, 4.616], [9.768, 10.144, 5.876]], "Si": [[1.288, 7.885, 7.061], [0.748, 5.628, 5.264], [1.254, 2.963, 6.425], [5.983, 9.799, 3.045], [1.378, 2.97, 0.623], [6.962, 1.851, 10.65], [5.872, 2.024, 2.76], [7.696, 8.444, 0.878], [8.247, 2.182, 4.521], [3.136, 0.798, 5.644], [3.606, 6.449, 4.181], [9.689, 10.282, 4.267], [9.023, 10.655, 10.476], [0.26, 0.532, 1.795]], "Zn": [[5.98, 4.559, 3.772], [3.087, 0.51, 0.309], [5.497, 9.518, 9.637], [0.577, 5.043, 2.454], [0.07, 0.009, 7.292], [3.81, 3.891, 1.225], [7.933, 8.757, 5.507], [5.56, 10.292, 6.271], [10.01, 2.531, 8.88], [0.899, 9.811, 9.781], [5.846, 6.275, 9.986], [8.241, 5.379, 0.741], [8.984, 6.987, 3.443]]}}, "structure_relaxed_by_dft": {"cubic_cell_side_angstrom": 10.699, "positions_angstrom": {"B": [[7.523, 3.93, 9.019], [3.302, 10.611, 8.104], [8.196, 3.579, 6.66], [5.24, 2.896, 8.867], [3.308, 4.069, 7.93], [2.621, 8.973, 4.882], [3.884, 6.506, 1.314], [8.754, 4.078, 2.758], [3.748, 6.647, 7.994], [7.441, 5.913, 6.093], [4.3, 8.817, 1.23], [6.124, 7.501, 7.449]], "O": [[2.571, 0.182, 6.957], [4.653, 10.337, 8.05], [4.765, 3.214, 2.763], [0.53, 8.825, 8.059], [2.868, 10.258, 4.478], [2.16, 3.946, 7.248], [6.469, 8.059, 10.448], [0.443, 3.151, 10.056], [8.603, 3.807, 7.961], [9.906, 0.338, 9.156], [3.829, 5.317, 8.277], [3.651, 7.722, 0.689], [7.173, 9.476, 1.927], [4.944, 7.379, 8.28], [10.564, 6.018, 3.87], [2.261, 5.674, 4.813], [2.894, 2.4, 0.345], [8.223, 7.039, 1.51], [7.61, 4.82, 2.866], [9.155, 3.1, 3.624], [9.484, 0.604, 1.069], [7.966, 6.783, 5.232], [1.508, 8.7, 5.634], [6.672, 2.453, 4.125], [0.799, 2.072, 1.847], [4.937, 5.754, 4.733], [7.968, 2.885, 9.986], [7.628, 4.551, 5.883], [2.674, 7.338, 7.592], [5.323, 0.487, 2.867], [0.325, 4.051, 5.559], [6.347, 9.44, 4.572], [7.376, 0.36, 10.183], [2.152, 2.097, 5.27], [5.43, 2.07, 9.966], [9.07, 8.71, 3.728], [0.166, 10.658, 3.3], [0.366, 6.552, 6.506], [8.463, 0.61, 4.002], [2.599, 10.558, 9.248], [6.256, 3.629, 8.37], [6.626, 8.704, 7.132], [6.822, 2.091, 1.515], [4.838, 8.661, 2.475], [8.904, 9.02, 10.631], [1.249, 10.359, 0.838], [4.674, 1.12, 5.629], [3.423, 6.237, 2.573], [3.982, 2.959, 8.338], [8.396, 2.345, 6.09], [0.321, 1.934, 7.189], [7.43, 5.199, 9.719], [6.671, 6.287, 7.169], [4.48, 9.95, 0.495], [1.837, 4.436, 1.272], [9.6, 4.408, 1.713], [4.577, 5.555, 0.603], [3.509, 7.973, 4.624], [9.646, 9.992, 5.818]], "Si": [[1.234, 7.845, 6.993], [0.688, 5.6, 5.218], [1.243, 2.942, 6.331], [5.98, 9.701, 3.029], [1.374, 2.993, 0.608], [6.901, 1.86, 10.635], [5.815, 2.0, 2.801], [7.67, 8.383, 0.824], [8.223, 2.106, 4.486], [3.125, 0.81, 5.521], [3.589, 6.401, 4.2], [9.605, 10.131, 4.185], [8.956, 10.619, 10.399], [0.261, 0.551, 1.788]], "Zn": [[6.012, 4.507, 3.892], [3.084, 0.536, 0.309], [5.486, 9.513, 9.55], [0.597, 5.105, 2.415], [0.065, 10.681, 7.19], [3.804, 3.87, 1.278], [7.96, 8.701, 5.567], [5.535, 10.221, 6.212], [9.98, 2.47, 8.797], [0.897, 9.791, 9.704], [5.816, 6.235, 9.935], [8.354, 5.324, 0.626], [8.751, 6.817, 3.416]]}}, "run_times": ["melt and quench on the learned potential PET-MAD-S 1.6 (with VASP's single points, to correct its pressure), 6 runs (98 to 103 atoms): 7,804 to 8,849 s each on 4 vCPUs (AMD EPYC).", "r²SCAN+rVV10 relaxation in VASP, 6 runs (98 to 103 atoms): 609 to 1,751 s each on 16 vCPUs (AMD EPYC, Intel Xeon).", "r²SCAN response to a field in VASP, 4 runs (98 to 103 atoms): 1,272 to 2,827 s each on 16 vCPUs (AMD EPYC, Intel Xeon).", "r²SCAN+rVV10 force constants in VASP, 4 runs (98 to 103 atoms): 897 to 1,643 s each on 16 vCPUs (AMD EPYC, Intel Xeon).", "r²SCAN+rVV10 elastic constants in VASP, 6 runs (98 to 103 atoms): 1,740 to 2,563 s each on 16 vCPUs (AMD EPYC, Intel Xeon).", "HSE06 levels in VASP, 4 runs (98 to 103 atoms): 156 to 197 s each on 16 vCPUs (AMD EPYC, Intel Xeon).", "r²SCAN optical spectrum in VASP, 4 runs (98 to 103 atoms): 598 to 772 s each on 16 vCPUs (AMD EPYC, Intel Xeon).", "r²SCAN response to a field in VASP (again, by damped steps, as the Born charges had missed their sum rule) (103 atoms): 2,158 s on 16 vCPUs (AMD EPYC)."]}